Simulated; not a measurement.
{"formula": "SrLaAsSe", "space_group": "R3m", "property": "core-level shift in X-ray photoemission", "of": {"line": "Se 3d", "reference": "2H-NbSe₂, in space group 194"}, "method": {"name": "r²SCAN without spin–orbit coupling, with a core electron taken out of one atom in a supercell of 64 atoms, and the valence electrons relaxed (ΔSCF). Our own script subtracts the reference crystal's result", "program": "VASP 6.6.1, with our DFT code and pydefect 0.10.1 for a charged supercell's images", "known_error": "In our tests on 31 lines of mostly covalent crystals with a gap and no oxygen or halogen, it missed the measured shifts by 0.3 eV on average, usually too high, and by about 0.9 in diamond, AlN and ZnS, while in ionic oxides most shifts were about 1 eV too high."}, "notes": ["The hole leaves the supercell charged. The screening part includes a correction of +0.21 eV for its periodic images, with the electrons' permittivity of 7.0 to 8.1 that our DFT code gives in r²SCAN.", "Counted from the valence band's top, as the known error's measurements of such crystals are too, a shift tells as much of that top as of the atom's charge. Counted from the Fermi level, as most spectra are, the line would lie higher by up to that top's real distance from the conduction band. The top is r²SCAN's, whose error differs between kinds of state, so a small shift between two crystals with unlike tops may be the functional's.", "A positive shift is a higher binding energy than the reference's. The initial-state part is from the level's depth in the ground state, and the screening part is positive where the hole is screened less well than in the reference. Satellites, vibrations and surfaces are left out.", "The level's depth is from the crystal's own cell, and the screening part from two runs of the supercell with the same settings, with the hole and without. There the hole's atom is a species of its own, and the others may have softer PAW files.", "The reference was calculated at its measured structure.", "The remaining notes are on the crystal's structure and ground state.", "The gap in r²SCAN+rVV10 is typically 20 to 30% too narrow, by our tests."], "values": {"binding_energy_from_the_valence_band_top_eV": 53.27, "binding_energy_shift_eV": 0.17, "initial_state_part_eV": -0.62, "screening_part_eV": 0.79, "counted_from": "the valence band's top", "reference_counted_from": "the Fermi level"}, "structure": {"cell": {"a": 4.402, "c": 21.583}, "sites": [["Sr", "3a", 0, 0, 0], ["La", "3a", 0, 0, 0.4933], ["As", "3a", 0, 0, 0.753], ["Se", "3a", 0, 0, 0.2456]], "relaxed_in": "r²SCAN+rVV10", "starting_structure": "a calculated one from the Alexandria database"}, "ground_state": {"method": "r²SCAN+rVV10", "program": "our DFT code", "energy_above_hull_meV_per_atom": 65, "magnetic_order": "none"}, "run_times": {"this_property": ["Our DFT code, r²SCAN DFPT permittivity and Born charges with their ground state (4 atoms, 196 k-points, further k-points of its own for the field's response): 81 s on 4 vCPUs (Intel Xeon).", "pydefect, image-charge correction: 1 s on 4 vCPUs (AMD EPYC).", "Its runs, timed or not, include those on its reference."]}}